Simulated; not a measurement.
{"formula": "Sr2Y3Te6", "space_group": "C2/m", "property": "optical response and colour of a metal", "method": {"name": "r²SCAN+rVV10", "program": "dft", "known_error": "In our tests on 21 metals, its reflectance near 633 nm missed the measured one by 4 percentage points in the median, but by 19 to 28 in copper, TiN and AuAl₂, and in an earlier test by 38 in VN."}, "notes": ["The spectrum is that of independent particles, without local fields or spin–orbit coupling. The free electrons' damping isn't calculated, but taken as 0.1 eV. The transitions between bands are smeared by 0.1 eV, and their lifetimes, which would smooth peaks and dips, are left out.", "A reflectance is a flat surface's at normal incidence, and the colour is that of its mirror reflection in daylight. They and ε are means over polarisations. The film is free-standing and has that mean ε, and the sunlight is AM1.5G. The sphere is far smaller than the wavelength, and a value for a range is a mean over photon energy.", "The lowest plasmon is taken as the first energy at which ε₁ rises through zero with an ε₂ under 2, or under 5 if that zero is sharp. The strongest peak of energy loss can lie far higher."], "values": {"unscreened_plasma_energy_of_free_electrons_eV": 2.54, "least_unscreened_plasma_energy_over_polarisations_eV": 2.22, "polarisation_of_plasmon_and_onset": "in the direction in which the crystal conducts best", "lowest_plasmon_eV": 1.0, "interband_onset_eV": 2.46, "width_of_clear_window_above_plasmon_eV": 1.46, "reflectance_percent": {"450 nm": 33, "550 nm": 24, "633 nm": 20, "650 nm": 20}, "permittivity_at_633_nm": {"ε1": 6.9, "ε2": 0.42}, "interband_ε2": {"0.5 eV": 0.06, "0.75 eV": 0.02, "1 eV": 0.01, "1.25 eV": 0.05, "1.5 eV": 0.1, "2 eV": 0.35, "3 eV": 8.1, "5 eV": 9.2}, "colour_CIELAB": {"L*": 56, "a*": -1, "b*": -13, "C*": 13}, "sunlight_absorbed_by_an_opaque_piece_percent": 74, "daylight_through_a_10_nm_film_percent": 79, "width_of_hyperbolic_range_eV": 0.04, "absorption_of_a_small_sphere_in_water_um2_per_um3": {"400 to 700 nm": 4.8, "700 to 1350 nm": 1.9}, "mean_interband_ε2_from_800_to_2500_nm": 0.04}, "structure": {"cell": {"a": 7.628, "b": 13.218, "c": 7.985, "beta": 108.67}, "sites": [["Sr", "4g", 0, 0.1661, 0], ["Y", "2c", 0, 0, 0.5], ["Y", "4h", 0, 0.3316, 0.5], ["Te", "4i", 0.261, 0, 0.2684], ["Te", "8j", 0.2473, 0.1641, 0.7334]], "relaxed_in": "r²SCAN+rVV10", "starting_structure": "a calculated one from the Alexandria database"}, "ground_state": {"method": "r²SCAN+rVV10", "program": "dft", "energy_above_hull_meV_per_atom": 13, "magnetic_order": "none"}, "notes_on_the_results": {"notes": ["The free electrons' plasma energy is 2.54 eV (2.7 along a, 2.7 along b and 2.2 perpendicular to the ab plane). The plasmon is given for light polarised in the direction in which the crystal conducts best. With the transitions between bands, the lowest plasmon lies at 1.00 eV, where that polarisation's ε₁ rises through zero and ε₂, with the free electrons' part, is 0.73.", "Up to 8 eV, the mean ε₂ of the transitions between bands has local peaks of 8.3 at 2.9 eV and 9.4 at 5.2 eV. For light polarised in the direction in which the crystal conducts best, the ε₂ of the transitions between bands first reaches 1 at 2.46 eV. It stays under 1 from the plasmon up to 2.46 eV, which is a clear window of 1.46 eV.", "Between 0.5 and 5 eV, a small sphere of it in water absorbs with its most prominent peak at 0.83 eV, where its cross-section for each volume is 49 μm² per μm³ and ε is −3.4 + 1.3i for the polarisation that absorbs most. The sphere's plasmon needs ε₁ near −3.5 and a small ε₂.", "From 5.87 eV to 6.29 eV, ε₁ is negative for one polarisation and positive for another, and that is the widest of several such stretches. But to count as hyperbolic it has to be larger in size than ε₂ in both, and no such range is 0.05 eV wide. Within that stretch it comes nearest at 6.02 eV, where ε is −1.5 + 8.7i along a and 1.4 + 8.0i perpendicular to the ab plane."]}, "run_times": {"this_property": ["r²SCAN+rVV10 single point with independent-particle optics (11 atoms, 180 k-points, 203 bands, k·p interpolation between the k-points): 4.2 min on 4 vCPUs (Intel Xeon 6975P-C)."]}}